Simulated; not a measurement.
{"formula": "In4SbAs3", "space_group": "P-43m", "property": "lattice thermal conductivity", "of": {"temperature_K": 600}, "method": {"name": "the phonons' Boltzmann equation with three-phonon, four-phonon and isotope scattering but none by electrons, and wave-like tunnelling between branches, on forces from r²SCAN+rVV10", "program": "The DFT code, phono3py 4.13 and FourPhonon 1.3, with our own scripts for the force constants", "known_error": "In our test of r²SCAN near 300 K on 44 crystals that are bonded in three dimensions, it lay typically 13% above single crystals' measured values and 50% above polycrystals', and one in ten was off by a factor of 2. None of those was a metal or a magnet, or held hydrogen."}, "notes": ["The conductivity is the ordered model's. Scattering by disorder is left out, so the disordered alloy's may be several times lower, above all where it mixes unlike masses.", "The conductivity is a mean over directions, for the perfect lattice as it is at 0 K, whether or not that survives to this temperature.", "The force constants were fitted to the forces in 78 randomly displaced supercells, without the long-range forces of Born charges, which need a gap.", "The strongest bonds set the cubic forces' share, which says little of a loosely held atom.", "The carriers' medians are weighted by the heat that each mode carries, and that of the free path needn't be the product of the other two. These medians follow whichever modes still carry the heat, so more scattering can raise them.", "Branches are counted from the lowest at each wavevector.", "The phonons' mesh has 1,331 wavevectors, and a listed mode's share of the heat is that of all its equivalent wavevectors together. The modes nearest Γ also stand for the longer waves that the mesh misses, so their shares, and those of the lowest frequencies, depend on the mesh. The four-phonon rates are sampled at random, so the lifetime and share of a mode that is scattered mostly that way can be far off.", "Tunnelling between branches is in the conductivity, and is left out of the shares of the heat and of the medians. Tunnelling isn't calculated again for any figure in grains, with one isotope or without four-phonon scattering.", "The grains' walls are taken to scatter every phonon.", "The heat capacity and the diffusivity too are the vibrations' alone.", "The supercells' electrons are smeared by 0.2 eV, which weakens any anomaly that comes from the Fermi surface.", "Wavevectors q are in the reciprocal axes of the conventional cell.", "The values leave out spin–orbit coupling."], "caution": "The crystal's structure or ground state is in some doubt; see the notes after the results.", "structure": {"cell": {"a": 6.195}, "sites": [["In", "4e", 0.2582, 0.2582, 0.2582], ["Sb", "1a", 0, 0, 0], ["As", "3c", 0, 0.5, 0.5]], "relaxed_in": "r²SCAN+rVV10", "starting_structure": "an ordered model of a disordered alloy, made by putting other elements into a structure from the Materials Project or the Crystallography Open Database and relaxing it with the learned potential PET-OMat"}, "values": {"conductivity_W_per_m_K": 5.8, "isotopically_pure_conductivity_W_per_m_K": 5.8, "conductivity_in_100_nm_grains_W_per_m_K": 3.0, "lattice_thermal_diffusivity_mm2_per_s": 4.2, "isochoric_heat_capacity_MJ_per_m3_K": 1.38, "heat_carriers": {"median_free_path_nm": 99, "median_speed_km_per_s": 2.1, "median_lifetime_ps": 53, "percent_of_heat_capacity_that_carries_half_the_heat": 0.95}, "frequency_below_which_heat_is_carried_cm-1": {"50%": 30, "90%": 82}, "percent_of_heat_by_frequency_cm-1": {"0 to 20": 25, "20 to 40": 39, "40 to 60": 19, "60 to 80": 6, "80 to 100": 4, "100 to 120": 3, "over 120": 4}, "percent_of_heat_by_branch": {"1": 27, "2": 29, "3": 18, "4": 2, "5": 3, "6": 3, "7 to 24": 20}, "modes_that_carry_the_most_heat": [{"branch": 3, "at": "q = (1/11, 0, 0)", "equivalent_wavevectors": 6, "frequency_cm-1": 18, "speed_km_per_s": 3.7, "lifetime_ps": 170, "percent_of_heat": 6.0}, {"branch": 3, "at": "q = (1/11, 1/11, 0)", "equivalent_wavevectors": 12, "frequency_cm-1": 28, "speed_km_per_s": 3.9, "lifetime_ps": 84, "percent_of_heat": 5.7}, {"branch": 1, "at": "q = (1/11, 0, 0)", "equivalent_wavevectors": 6, "frequency_cm-1": 12, "speed_km_per_s": 2.3, "lifetime_ps": 370, "percent_of_heat": 5.1}, {"branch": 2, "at": "q = (1/11, 0, 0)", "equivalent_wavevectors": 6, "frequency_cm-1": 12, "speed_km_per_s": 2.3, "lifetime_ps": 370, "percent_of_heat": 5.1}, {"branch": 2, "at": "q = (1/11, 1/11, 0)", "equivalent_wavevectors": 12, "frequency_cm-1": 17, "speed_km_per_s": 2.4, "lifetime_ps": 160, "percent_of_heat": 4.0}, {"branch": 1, "at": "q = (2/11, 1/11, 0)", "equivalent_wavevectors": 24, "frequency_cm-1": 20, "speed_km_per_s": 2.1, "lifetime_ps": 95, "percent_of_heat": 2.9}, {"branch": 2, "at": "q = (2/11, 1/11, 0)", "equivalent_wavevectors": 24, "frequency_cm-1": 25, "speed_km_per_s": 2.1, "lifetime_ps": 89, "percent_of_heat": 2.9}, {"branch": 1, "at": "q = (2/11, 1/11, 1/11)", "equivalent_wavevectors": 24, "frequency_cm-1": 22, "speed_km_per_s": 2.0, "lifetime_ps": 100, "percent_of_heat": 2.6}], "heat_capacity_weighted_anharmonic_linewidth_percent_of_frequency": 2.4, "cubic_forces_at_classical_thermal_displacements_percent_of_harmonic": 26, "four_phonon_percent_of_heat_carrying_phonons_scattering": 31, "tunnelling_percent_of_conductivity": 3}, "ground_state": {"method": "r²SCAN+rVV10", "program": "dft", "energy_above_hull_meV_per_atom": 18, "magnetic_order": "none"}, "notes_on_the_results": {"notes": ["In r²SCAN+rVV10 the crystal has no gap, or one of under 0.1 eV. Heat that electrons carry, which is most of a good metal's, is left out, and so is their scattering of phonons. In our test, InAs, InSb and black phosphorus, whose calculated gaps are under 0.1 eV, came within 13% of their measured conductivities. Cu, TiC and θ-TaN came within 15% of the lattice's part in published calculations that have that scattering, but W was 4 times as high. Al was about 2 to 3.5 times as high as published even without it. TiN, HfN, TaC and NbC, which were checked for their high values, were 4 to 9 times as high as published lattice parts.", "The conductivity would be 57% higher without four-phonon scattering, and 1% lower in the relaxation-time approximation.", "Our own correction for the longest sound waves, which phono3py's mesh samples poorly, gives 12% of the conductivity.", "A separate calculation of its harmonic spectrum, by frozen waves, found no imaginary mode at its own wavevectors.", "The remaining notes are on the crystal's structure and ground state.", "The ground state's bands, in r²SCAN+rVV10, touch or overlap only slightly, and that functional can close a real gap."]}, "run_times": {"this_property": ["Drawing of randomly displaced supercells: 1 s on 4 vCPUs (Intel Xeon).", "r²SCAN+rVV10 single point, 82 runs: from 11 s (32 atoms, 18 k-points) to 53 s (40 atoms, 48 k-points) on 16 vCPUs, summing to 28 min.", "phono3py and FourPhonon, phonon Boltzmann transport with three-phonon scattering and randomly sampled four-phonon processes, after a fit of force constants to given forces (8 atoms, 1,331 three-phonon q-points): 64 s on 16 vCPUs (AMD EPYC).", "Together these used 7.7 vCPU-hours."]}}